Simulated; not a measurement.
{"formula": "AgTi2Te4", "space_group": "P-1", "property": "Bader charges", "method": {"name": "r²SCAN+rVV10, with Bader's analysis of the density", "program": "our DFT code", "known_error": "In our tests on over 100 crystals, our DFT code's and VASP's mean charges of an element differed by 0.01 e in the median, and by about 0.3 e at most, in perchlorates, where our DFT code's match a calculation with all the electrons."}, "notes": ["Sites are numbered by element in the order of the structure's list, and are given only where an element's atoms differ by 0.05 e or more.", "A Bader charge is not an oxidation state: in a salt it's usually smaller, and in an alloy it also counts how the atoms share the space.", "Our own script averages the atoms' charges, and gives any maximum of the density on a bond between two like atoms of a non-metal or metalloid to those atoms.", "Electrons between the atoms, as in an electride, count as an atom's unless the density has a maximum there.", "The values leave out spin–orbit coupling.", "The remaining notes are on the crystal's structure and ground state.", "r²SCAN+rVV10 can give a metal moments that are too large, or that the real one lacks, and can choose the wrong order."], "caution": "The crystal's structure or ground state is in some doubt; see the notes after the results.", "structure": {"cell": {"a": 3.911, "b": 6.883, "c": 7.724, "alpha": 115.5, "beta": 103.18, "gamma": 90.61}, "sites": [["Ag", "1a", 0, 0, 0], ["Ti", "2i", 0.2127, 0.2809, 0.4934], ["Te", "2i", 0.1461, 0.4679, 0.24], ["Te", "2i", 0.3662, 0.0318, 0.7202]], "relaxed_in": "r²SCAN+rVV10", "starting_structure": "a calculated one from the Alexandria database"}, "values": {"mean_charges_e": {"Ag": 0.22, "Ti": 1.45, "Te": -0.78}, "charges_of_unlike_sites_e": {"Te1": -0.81, "Te2": -0.75}, "mean_basin_volumes_Å3": {"Ag": 19.5, "Ti": 11.4, "Te": 34.7}}, "ground_state": {"method": "r²SCAN+rVV10", "program": "our DFT code", "energy_above_hull_meV_per_atom": 47, "magnetic_order": "antiferromagnetic", "kind_of_order_is_decided_in_this_method": false}, "notes_on_the_results": {"notes": ["The remaining notes are on the crystal's structure and ground state.", "The crystal's relaxation began in space group C2/m with 7 atoms in the primitive cell, and didn't keep that symmetry.", "The magnetic order is undecided, since the lowest states are too close to rank with confidence.", "The pattern of the opposed spins is in doubt, since the order that was lowest in rougher runs seems to lack a change of structure by which the ground state gained.", "Against the structure on which the magnetic orders were first compared, the lowest one's relaxation strains the crystal by up to 1.8% and shifts atoms by up to 0.13 Å."]}, "run_times": {"this_property": ["Our DFT code, r²SCAN+rVV10 single point with Bader charges (14 atoms, 294 k-points, spin-polarised): 91 s on 16 vCPUs (AMD EPYC)."]}}